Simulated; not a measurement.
{"formula": "LaNiAuAl2", "space_group": "P4/nmm", "property": "optical response and colour of a metal", "method": {"name": "r²SCAN", "program": "dft", "known_error": "In our tests on 21 metals, its reflectance near 633 nm missed the measured one by 4 percentage points in the median, but by 19 to 28 in copper, TiN and AuAl₂, and in an earlier test by 38 in VN."}, "notes": ["The spectrum is that of independent particles, without local fields or spin–orbit coupling. The free electrons' damping isn't calculated, but taken as 0.1 eV. The transitions between bands are smeared by 0.1 eV, and their lifetimes, which would smooth peaks and dips, are left out.", "A reflectance is a flat surface's at normal incidence, and the colour is that of its mirror reflection in daylight. They and ε are means over polarisations. The film is free-standing and has that mean ε, and the sunlight is AM1.5G. The sphere is far smaller than the wavelength, and a value for a range is a mean over photon energy.", "r²SCAN puts the filled d bands of Au too high, so any transitions from them begin too low, in a true metal by some tenths of an eV. r²SCAN misplaces the f levels of La, so the transitions from or to them are unreliable.", "The lowest plasmon is taken as the first energy at which ε₁ rises through zero with an ε₂ under 2, or under 5 if that zero is sharp. The strongest peak of energy loss can lie far higher. Over 8 eV ε₁ often grazes zero, so the plasmon can be many eV wide, and another zero could have counted. Its energy hasn't been tested against measurement."], "structure": {"origin_choice": 2, "cell": {"a": 4.35, "c": 10.197}, "sites": [["La", "2c", 0.25, 0.25, 0.2338], ["Ni", "2a", 0.75, 0.25, 0], ["Au", "2c", 0.25, 0.25, 0.6407], ["Al", "2b", 0.75, 0.25, 0.5], ["Al", "2c", 0.25, 0.25, 0.8969]], "relaxed_in": "r²SCAN", "starting_structure": "a calculated one from the Open Quantum Materials Database"}, "values": {"unscreened_plasma_energy_of_free_electrons_eV": 4.2, "least_unscreened_plasma_energy_over_polarisations_eV": 3.14, "polarisation_of_plasmon_and_onset": "across c", "lowest_plasmon_eV": 13.22, "interband_onset_eV": null, "reflectance_percent": {"450 nm": 49, "550 nm": 47, "633 nm": 54, "650 nm": 54}, "permittivity_at_633_nm": {"ε1": -4.0, "ε2": 14}, "interband_ε2": {"0.5 eV": 83, "0.75 eV": 51, "1 eV": 32, "1.25 eV": 21, "1.5 eV": 16, "2 eV": 13, "3 eV": 9.0, "5 eV": 6.3}, "plasmonic_quality_−ε1/ε2_at_633_nm": 0.29, "colour_CIELAB": {"L*": 75, "a*": 3, "b*": 0, "C*": 3}, "sunlight_absorbed_by_an_opaque_piece_percent": 40, "daylight_through_a_10_nm_film_percent": 33, "width_of_hyperbolic_range_eV": 0.0, "absorption_of_a_small_sphere_in_water_um2_per_um3": {"400 to 700 nm": 22, "700 to 1350 nm": 6.5}, "mean_interband_ε2_from_800_to_2500_nm": 36}, "ground_state": {"method": "r²SCAN", "program": "dft", "energy_above_hull_meV_per_atom": 76, "magnetic_order": "none"}, "notes_on_the_results": {"notes": ["The free electrons' plasma energy is 4.20 eV (4.6 across c and 3.1 along c). The plasmon is given for light polarised across c, where the crystal conducts best. That polarisation's ε₁ first rises through zero at 3.23 eV, but with an ε₂ of 7.7 that is too damped to count as a plasmon. The lowest zero that is sharp, or has little loss, is the plasmon at 13.22 eV.", "For light polarised across c, the ε₂ of the transitions between bands is already over 1 at 0.3 eV, the lowest energy that is looked at, so no onset is given. A clear window, in which it stays under 1 just above the plasmon, is looked for only where the plasmon lies under 5 eV.", "At 633 nm, depending on the polarisation, it reflects 56% across c and 50% along c, a contrast of 6 points.", "The absorption of a small sphere of it in water has no strong, clear peak between 0.5 and 5 eV, but rises to 76 μm² per μm³ by 5 eV. The sphere's plasmon needs ε₁ near −3.5 and a small ε₂.", "From 2.16 eV to 2.47 eV, ε₁ is negative for one polarisation and positive for another, and that is the widest of several such stretches. But to count as hyperbolic it has to be larger in size than ε₂ in both, and no such range is 0.05 eV wide. Within that stretch it comes nearest at 2.30 eV, where ε is −1.2 + 13i across c and 1.1 + 12i along c."]}, "run_times": {"this_property": ["r²SCAN single point with independent-particle optics (10 atoms, 294 k-points, 147-point k-mesh for the optics, 148 bands, k·p interpolation between the k-points): 2.5 min on 4 vCPUs (AMD EPYC)."]}}